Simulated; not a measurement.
{"material": "amorphous La₀.₉Si₀.₁O₁.₅₅ on Si₃Ge", "family": "amorphous insulators on silicon, germanium and other cubic channels", "design": {"channel": "Si3Ge", "host": "La", "guest": "Si", "share": 0.1, "nitrogen": 0}, "what": "one periodic stack of amorphous La₀.₉Si₀.₁O₁.₅₅ and Si₃Ge(001), with two interfaces", "formula": "La36Ge24O78Si68", "method": "A stack is periodic, with two abrupt interfaces on Si₃Ge(001), and has no native oxide, interlayer, hydrogen or fixed charge. The insulator has just enough extra anions to take the electrons of the faces' cut bonds. The channel is an unstrained, ordered cell of eight atoms, and not a random alloy. The insulator was melted and quenched between the faces by the learned potential PET-MAD, with every mass set to 25 u, under restraints that keep the channel whole, its back bonds free of anions, the anions apart and the film unpolarised. Then r²SCAN relaxed it for up to about eight steps at one k-point, with the channel's inner planes held, and lined up the two sides by the potentials at their atoms. The insulator's edges are medians over 6 cells of the glass alone, which PET-MAD quenched and r²SCAN relaxed. They are from PBE0 with 1/ε∞ of exact exchange, in one snapshot of PET-MAD's zero-point and 300 K vibrations. The channel's edges are HSE06's at r²SCAN's lattice, with the valence edge raised as spin–orbit coupling raises r²SCAN's. The code is our DFT code, but for the channel's lattice and spin–orbit shift and the glass's ε∞, which are VASP's.", "check_against_measurements": {"summary": "This method failed its check, against internal photoemission from one group on 12 channels and photoemission from seven groups on silicon. Between channels, a change in the insulator's conduction edge over the channel's valence edge was 0.68 eV off (root mean square), where 0.5 was allowed and predicting no change gives 0.70. A change of insulator was 0.69 eV off for electrons, against 0.64, and 0.87 for holes, against 0.92. Without silica, both were about twice as far off as predicting no change. Against internal photoemission, the conduction edges of insulators other than silica lay 0.5 eV too low on silicon, on average, and 0.5 eV too high on germanium. Barriers for holes were 0.7 eV too high on average, and Al₂O₃'s and HfO₂'s on silicon 0.9 to 2.3 eV too high. Nine of the alloy channels weren't compared, SiGe among them. The channel's gap, which the barrier for electrons subtracts, is unchecked, as are the density, the permittivity and the bonds.", "properties": {}}, "caveats": ["The potential feels no long-range field, and it sets where the ions near the interface end up, and so the interface's dipole. Melting eight pairs again in r²SCAN moved their mean barriers by up to 0.7 eV, and the standard errors leave that out.", "A stack has a gap if r²SCAN gives it over 0.3 eV at its one k-point. The others are averaged in, and the mean is unsound if they are the majority.", "By our own rule, a cell is partly crystallised if its cations' strongest Bragg peak is over half a perfect crystal's. Glassy ones have 0.15 to 0.4 of it, and some lie between.", "The hybrid's gaps of these glasses can miss those of real films by about 2 eV either way. Silica's is 9.9 eV against a measured 8.9 (Afanas'ev and Stesmans, 2000)."], "against_photoemission": "This very pair wasn't compared. In the check's AlLaO₃ on Si, the insulator's conduction edge over the channel's valence edge is within 0.1 eV of one group's measured value, and the barrier for holes is 0.36 eV above what follows from that group's gap of the insulator. In the check's LaLuO₃ on Si, the insulator's conduction edge over the channel's valence edge is 0.12 eV below one group's measured value, and the barrier for holes is 0.21 eV above what follows from that group's gap of the insulator. In the check's LaScO₃ on Si, the insulator's conduction edge over the channel's valence edge is 0.18 eV below one group's measured value, and the barrier for holes is within 0.1 eV of what follows from that group's gap of the insulator. This design may miss by another amount.", "this_stack": {"electron_barrier_ev": 2.141, "hole_barrier_ev": 2.383, "r2scan_gap_at_one_k_point_ev": 1.237}, "mean_of_all_stacks": {"electron_barrier_ev": 2.328, "hole_barrier_ev": 2.198, "percent_with_a_gap": 80.0}, "partly_crystallised": false, "strongest_bragg_peak_of_the_cations": 0.325, "mean_atom_of_the_channel_faces": {"bonds_to_insulator_anions": 2.062, "bonds_to_insulator_cations": 0.0, "bonds_along_the_face": 0.0, "share_with_under_four_bonds": 0.0}, "largest_force_left_ev_angstrom": 0.579, "quench_ps": 13.8, "structure_from_learned_potential": {"lattice_angstrom": [[10.99, 0.0, 0.0], [0.0, 10.99, 0.0], [0.0, 0.0, 31.542]], "sites_fractional": [["Si", 0.0028, 0.0169, 0.4326], ["Si", 0.2284, 0.2125, 0.441], ["Si", 0.0072, 0.5244, 0.4337], ["Si", 0.2276, 0.7164, 0.4377], ["Si", 0.5255, 0.0231, 0.4337], ["Si", 0.7442, 0.2184, 0.4297], ["Si", 0.5133, 0.527, 0.44], ["Si", 0.7276, 0.7291, 0.4349], ["Ge", 0.1251, 0.3697, 0.3983], ["Si", 0.3756, 0.1269, 0.3941], ["Ge", 0.1216, 0.867, 0.3956], ["Si", 0.3749, 0.6231, 0.3935], ["Ge", 0.6196, 0.3736, 0.3975], ["Si", 0.8767, 0.1196, 0.3851], ["Ge", 0.6191, 0.8701, 0.3921], ["Si", 0.8708, 0.629, 0.3904], ["Si", 0.0029, 0.2535, 0.3483], ["Ge", 0.2507, 0.9971, 0.35], ["Si", 0.9975, 0.7505, 0.3481], ["Ge", 0.2494, 0.4955, 0.3501], ["Si", 0.4976, 0.2514, 0.3499], ["Ge", 0.7461, 0.9928, 0.3461], ["Si", 0.4937, 0.7477, 0.3483], ["Ge", 0.7472, 0.4956, 0.3492], ["Si", 0.1236, 0.1264, 0.3049], ["Si", 0.3764, 0.3736, 0.3049], ["Si", 0.1236, 0.6264, 0.3049], ["Si", 0.3764, 0.8736, 0.3049], ["Si", 0.6236, 0.1264, 0.3049], ["Si", 0.8764, 0.3736, 0.3049], ["Si", 0.6236, 0.6264, 0.3049], ["Si", 0.8764, 0.8736, 0.3049], ["Si", 0.9986, 0.0014, 0.2623], ["Si", 0.2514, 0.2486, 0.2623], ["Si", 0.9986, 0.5014, 0.2623], ["Si", 0.2514, 0.7486, 0.2623], ["Si", 0.4986, 0.0014, 0.2623], ["Si", 0.7514, 0.2486, 0.2623], ["Si", 0.4986, 0.5014, 0.2623], ["Si", 0.7514, 0.7486, 0.2623], ["Ge", 0.1236, 0.3736, 0.2187], ["Si", 0.3764, 0.1264, 0.2187], ["Ge", 0.1236, 0.8736, 0.2187], ["Si", 0.3764, 0.6264, 0.2187], ["Ge", 0.6236, 0.3736, 0.2187], ["Si", 0.8764, 0.1264, 0.2187], ["Ge", 0.6236, 0.8736, 0.2187], ["Si", 0.8764, 0.6264, 0.2187], ["Si", 0.9986, 0.2486, 0.1742], ["Ge", 0.2514, 0.0014, 0.1742], ["Si", 0.9986, 0.7486, 0.1742], ["Ge", 0.2514, 0.5014, 0.1742], ["Si", 0.4986, 0.2486, 0.1742], ["Ge", 0.7514, 0.0014, 0.1742], ["Si", 0.4986, 0.7486, 0.1742], ["Ge", 0.7514, 0.5014, 0.1742], ["Si", 0.1236, 0.1264, 0.1307], ["Si", 0.3764, 0.3736, 0.1307], ["Si", 0.1236, 0.6264, 0.1307], ["Si", 0.3764, 0.8736, 0.1307], ["Si", 0.6236, 0.1264, 0.1307], ["Si", 0.8764, 0.3736, 0.1307], ["Si", 0.6236, 0.6264, 0.1307], ["Si", 0.8764, 0.8736, 0.1307], ["Si", 0.999, 0.0017, 0.0881], ["Si", 0.2609, 0.2441, 0.0854], ["Si", 0.9998, 0.5001, 0.0889], ["Si", 0.2494, 0.7518, 0.0886], ["Si", 0.5023, 0.0028, 0.087], ["Si", 0.7458, 0.2543, 0.0872], ["Si", 0.5047, 0.4987, 0.0879], ["Si", 0.7501, 0.7514, 0.0863], ["Ge", 0.1257, 0.37, 0.0459], ["Si", 0.398, 0.1288, 0.0381], ["Ge", 0.1151, 0.8693, 0.0442], ["Si", 0.3863, 0.6365, 0.0475], ["Ge", 0.6007, 0.3545, 0.0407], ["Si", 0.8836, 0.135, 0.0462], ["Ge", 0.6266, 0.8819, 0.041], ["Si", 0.877, 0.6244, 0.0452], ["Si", 0.9859, 0.2694, 0.0004], ["Ge", 0.2633, 0.9849, 0.0037], ["Si", 0.0129, 0.7249, 0.9993], ["Ge", 0.2405, 0.5226, 0.008], ["Si", 0.5183, 0.1649, 0.9726], ["Ge", 0.756, 0.0271, 0.9983], ["Si", 0.4809, 0.7752, 0.9994], ["Ge", 0.7609, 0.4765, 0.0051], ["O", 0.9062, 0.5594, 0.7059], ["La", 0.2944, 0.7405, 0.6578], ["La", 0.735, 0.5584, 0.7471], ["La", 0.6898, 0.072, 0.8956], ["O", 0.1646, 0.6727, 0.5671], ["O", 0.5508, 0.5498, 0.5615], ["O", 0.245, 0.0467, 0.7731], ["O", 0.211, 0.472, 0.7627], ["O", 0.9436, 0.3312, 0.5405], ["O", 0.1254, 0.6303, 0.9868], ["La", 0.5261, 0.3448, 0.5375], ["La", 0.3509, 0.9288, 0.9044], ["La", 0.8297, 0.9626, 0.6332], ["O", 0.8686, 0.6648, 0.7991], ["O", 0.4849, 0.969, 0.4788], ["O", 0.3636, 0.8574, 0.9825], ["O", 0.4504, 0.6683, 0.6976], ["O", 0.835, 0.2508, 0.471], ["O", 0.0566, 0.2244, 0.8656], ["La", 0.5081, 0.7181, 0.8385], ["O", 0.9799, 0.0487, 0.6839], ["O", 0.2943, 0.4795, 0.9575], ["O", 0.6146, 0.5757, 0.8776], ["O", 0.8872, 0.3758, 0.9863], ["O", 0.5023, 0.0485, 0.9403], ["La", 0.4928, 0.5158, 0.9337], ["O", 0.108, 0.1198, 0.4465], ["O", 0.6081, 0.7667, 0.6312], ["O", 0.7268, 0.4143, 0.517], ["O", 0.1091, 0.6244, 0.4519], ["O", 0.6458, 0.1145, 0.4479], ["La", 0.1904, 0.4087, 0.8297], ["O", 0.7379, 0.7869, 0.7338], ["O", 0.8624, 0.0768, 0.569], ["O", 0.117, 0.4532, 0.898], ["La", 0.0244, 0.0383, 0.9061], ["O", 0.7528, 0.2724, 0.8722], ["O", 0.1535, 0.9781, 0.5409], ["La", 0.2077, 0.0576, 0.705], ["O", 0.6272, 0.6231, 0.4513], ["O", 0.9893, 0.8935, 0.7775], ["O", 0.4091, 0.8545, 0.5881], ["O", 0.2764, 0.3387, 0.6817], ["O", 0.1447, 0.883, 0.8786], ["O", 0.7914, 0.5263, 0.6049], ["La", 0.5791, 0.5425, 0.6366], ["La", 0.2441, 0.3904, 0.6156], ["La", 0.1766, 0.8567, 0.8032], ["O", 0.4754, 0.2861, 0.9477], ["O", 0.3821, 0.8885, 0.829], ["La", 0.3737, 0.6615, 0.5436], ["O", 0.7813, 0.7851, 0.478], ["O", 0.0337, 0.3991, 0.6292], ["O", 0.6031, 0.4282, 0.7014], ["O", 0.912, 0.6099, 0.8809], ["O", 0.4456, 0.4902, 0.4833], ["O", 0.1014, 0.6416, 0.8303], ["La", 0.3535, 0.049, 0.532], ["O", 0.8611, 0.0414, 0.8532], ["La", 0.9866, 0.6224, 0.6163], ["O", 0.538, 0.5581, 0.7885], ["La", 0.4047, 0.4695, 0.7328], ["La", 0.5822, 0.3912, 0.834], ["O", 0.5958, 0.7962, 0.5437], ["La", 0.2647, 0.2731, 0.9205], ["O", 0.3486, 0.2225, 0.5826], ["O", 0.9269, 0.4801, 0.4755], ["O", 0.6649, 0.0536, 0.6741], ["O", 0.1404, 0.6131, 0.6724], ["O", 0.6695, 0.1594, 0.977], ["O", 0.9007, 0.7479, 0.5606], ["La", 0.9902, 0.7577, 0.7184], ["La", 0.4161, 0.0934, 0.8059], ["O", 0.9643, 0.4465, 0.823], ["La", 0.7, 0.99, 0.5192], ["La", 0.7354, 0.6321, 0.5362], ["La", 0.1545, 0.659, 0.908], ["O", 0.2731, 0.7631, 0.4835], ["O", 0.6099, 0.3198, 0.6095], ["La", 0.9162, 0.3932, 0.9075], ["O", 0.3612, 0.6914, 0.8925], ["O", 0.8339, 0.1075, 0.7521], ["La", 0.8348, 0.326, 0.6125], ["O", 0.5911, 0.0125, 0.7683], ["O", 0.276, 0.2188, 0.4894], ["Si", 0.9583, 0.5946, 0.8314], ["O", 0.332, 0.1258, 0.8731], ["O", 0.7381, 0.352, 0.7809], ["O", 0.5566, 0.1377, 0.5393], ["O", 0.0334, 0.226, 0.954], ["La", 0.0688, 0.4242, 0.7077], ["O", 0.2159, 0.0402, 0.9527], ["O", 0.6303, 0.9721, 0.5929], ["La", 0.7586, 0.7223, 0.9199], ["La", 0.0609, 0.7948, 0.5195], ["Si", 0.9265, 0.1548, 0.7145], ["La", 0.0242, 0.1314, 0.5273], ["La", 0.6506, 0.223, 0.7303], ["O", 0.8521, 0.2562, 0.6865], ["La", 0.9004, 0.2295, 0.8137], ["O", 0.3668, 0.5613, 0.6151], ["O", 0.3799, 0.4029, 0.8695], ["O", 0.4778, 0.2879, 0.7757], ["Si", 0.5578, 0.8426, 0.5912], ["O", 0.1895, 0.8494, 0.7147], ["O", 0.6653, 0.8558, 0.8669], ["La", 0.7915, 0.9044, 0.7952], ["O", 0.9646, 0.7658, 0.9532], ["O", 0.8158, 0.9851, 0.9463], ["O", 0.9414, 0.9869, 0.4787], ["O", 0.9406, 0.8017, 0.6514], ["La", 0.5629, 0.8848, 0.7077], ["O", 0.555, 0.719, 0.9596], ["O", 0.7342, 0.5243, 0.9514], ["La", 0.5134, 0.1334, 0.6251], ["O", 0.3976, 0.0066, 0.6746], ["O", 0.0389, 0.2214, 0.7394], ["Si", 0.8578, 0.3707, 0.5017]]}, "structure_after_r2scan": {"lattice_angstrom": [[10.99, 0.0, 0.0], [0.0, 10.99, 0.0], [0.0, 0.0, 31.542]], "sites_fractional": [["Si", 0.0051, 0.0167, 0.4319], ["Si", 0.2294, 0.2146, 0.4404], ["Si", 0.0045, 0.5257, 0.4333], ["Si", 0.2263, 0.717, 0.4377], ["Si", 0.5262, 0.0233, 0.4324], ["Si", 0.7452, 0.2178, 0.4293], ["Si", 0.5096, 0.524, 0.4392], ["Si", 0.7188, 0.7319, 0.4355], ["Ge", 0.1218, 0.37, 0.3985], ["Si", 0.3757, 0.1286, 0.3935], ["Ge", 0.1215, 0.8663, 0.3953], ["Si", 0.3733, 0.6238, 0.3932], ["Ge", 0.6204, 0.3735, 0.3977], ["Si", 0.8776, 0.1189, 0.3848], ["Ge", 0.6171, 0.8712, 0.3906], ["Si", 0.8685, 0.6342, 0.3915], ["Si", 0.0026, 0.253, 0.3478], ["Ge", 0.2509, 0.9975, 0.3498], ["Si", 0.9969, 0.7504, 0.3479], ["Ge", 0.2482, 0.4953, 0.3499], ["Si", 0.4988, 0.2519, 0.3493], ["Ge", 0.7468, 0.9931, 0.3456], ["Si", 0.4927, 0.7469, 0.3475], ["Ge", 0.748, 0.4976, 0.3495], ["Si", 0.1236, 0.1264, 0.3049], ["Si", 0.3764, 0.3736, 0.3049], ["Si", 0.1236, 0.6264, 0.3049], ["Si", 0.3764, 0.8736, 0.3049], ["Si", 0.6236, 0.1264, 0.3049], ["Si", 0.8764, 0.3736, 0.3049], ["Si", 0.6236, 0.6264, 0.3049], ["Si", 0.8764, 0.8736, 0.3049], ["Si", 0.9986, 0.0014, 0.2623], ["Si", 0.2514, 0.2486, 0.2623], ["Si", 0.9986, 0.5014, 0.2623], ["Si", 0.2514, 0.7486, 0.2623], ["Si", 0.4986, 0.0014, 0.2623], ["Si", 0.7514, 0.2486, 0.2623], ["Si", 0.4986, 0.5014, 0.2623], ["Si", 0.7514, 0.7486, 0.2623], ["Ge", 0.1236, 0.3736, 0.2187], ["Si", 0.3764, 0.1264, 0.2187], ["Ge", 0.1236, 0.8736, 0.2187], ["Si", 0.3764, 0.6264, 0.2187], ["Ge", 0.6236, 0.3736, 0.2187], ["Si", 0.8764, 0.1264, 0.2187], ["Ge", 0.6236, 0.8736, 0.2187], ["Si", 0.8764, 0.6264, 0.2187], ["Si", 0.9986, 0.2486, 0.1742], ["Ge", 0.2514, 0.0014, 0.1742], ["Si", 0.9986, 0.7486, 0.1742], ["Ge", 0.2514, 0.5014, 0.1742], ["Si", 0.4986, 0.2486, 0.1742], ["Ge", 0.7514, 0.0014, 0.1742], ["Si", 0.4986, 0.7486, 0.1742], ["Ge", 0.7514, 0.5014, 0.1742], ["Si", 0.1236, 0.1264, 0.1307], ["Si", 0.3764, 0.3736, 0.1307], ["Si", 0.1236, 0.6264, 0.1307], ["Si", 0.3764, 0.8736, 0.1307], ["Si", 0.6236, 0.1264, 0.1307], ["Si", 0.8764, 0.3736, 0.1307], ["Si", 0.6236, 0.6264, 0.1307], ["Si", 0.8764, 0.8736, 0.1307], ["Si", 0.9981, 0.0013, 0.0885], ["Si", 0.2575, 0.246, 0.0862], ["Si", 0.9983, 0.5007, 0.0894], ["Si", 0.2477, 0.7527, 0.0885], ["Si", 0.4991, 0.004, 0.0879], ["Si", 0.7442, 0.2539, 0.0879], ["Si", 0.5032, 0.4995, 0.0885], ["Si", 0.7478, 0.7531, 0.0872], ["Ge", 0.1187, 0.3664, 0.0464], ["Si", 0.3907, 0.1297, 0.04], ["Ge", 0.1143, 0.8722, 0.0439], ["Si", 0.3809, 0.6317, 0.0478], ["Ge", 0.5978, 0.3543, 0.0417], ["Si", 0.8766, 0.1292, 0.0471], ["Ge", 0.62, 0.8806, 0.0425], ["Si", 0.8748, 0.6263, 0.0464], ["Si", 0.9757, 0.2647, 0.0019], ["Ge", 0.2611, 0.9864, 0.0024], ["Si", 0.0117, 0.727, 0.0011], ["Ge", 0.2324, 0.5175, 0.009], ["Si", 0.5083, 0.1604, 0.9763], ["Ge", 0.7429, 0.0251, 0.9997], ["Si", 0.473, 0.7744, 0.0013], ["Ge", 0.7568, 0.478, 0.0084], ["O", 0.9017, 0.5473, 0.7202], ["La", 0.2846, 0.7172, 0.66], ["La", 0.7187, 0.5364, 0.7529], ["La", 0.6565, 0.0595, 0.8962], ["O", 0.1604, 0.6757, 0.5671], ["O", 0.5356, 0.522, 0.5618], ["O", 0.2153, 0.0289, 0.7785], ["O", 0.1946, 0.4576, 0.7622], ["O", 0.9428, 0.3363, 0.5394], ["O", 0.1206, 0.6287, 0.9882], ["La", 0.5175, 0.3247, 0.5374], ["La", 0.347, 0.9147, 0.9041], ["La", 0.8292, 0.9757, 0.6344], ["O", 0.8167, 0.6536, 0.8127], ["O", 0.4876, 0.9643, 0.4768], ["O", 0.353, 0.8512, 0.9844], ["O", 0.4299, 0.6363, 0.7004], ["O", 0.8364, 0.2498, 0.4706], ["O", 0.048, 0.2035, 0.8651], ["La", 0.4962, 0.6906, 0.8413], ["O", 0.9782, 0.022, 0.691], ["O", 0.2826, 0.4647, 0.9593], ["O", 0.5843, 0.5339, 0.88], ["O", 0.8797, 0.3748, 0.9898], ["O", 0.4938, 0.0326, 0.9505], ["La", 0.4879, 0.5114, 0.9407], ["O", 0.111, 0.1184, 0.4465], ["O", 0.5375, 0.7489, 0.631], ["O", 0.7215, 0.4078, 0.5166], ["O", 0.109, 0.6226, 0.452], ["O", 0.6448, 0.1162, 0.4476], ["La", 0.1497, 0.3952, 0.8282], ["O", 0.7183, 0.7596, 0.7359], ["O", 0.8564, 0.0884, 0.5681], ["O", 0.0963, 0.4383, 0.9013], ["La", 0.0062, 0.0233, 0.9071], ["O", 0.7322, 0.2536, 0.8753], ["O", 0.1415, 0.9794, 0.5413], ["La", 0.1975, 0.0468, 0.7093], ["O", 0.6236, 0.62, 0.4508], ["O", 0.9674, 0.8591, 0.7775], ["O", 0.41, 0.9161, 0.5901], ["O", 0.2592, 0.321, 0.681], ["O", 0.1362, 0.8745, 0.8805], ["O", 0.7725, 0.5201, 0.6056], ["La", 0.5618, 0.52, 0.6373], ["La", 0.2296, 0.366, 0.6147], ["La", 0.1575, 0.836, 0.8034], ["O", 0.4634, 0.2773, 0.9491], ["O", 0.3654, 0.856, 0.8276], ["La", 0.3624, 0.6347, 0.5422], ["O", 0.7567, 0.7919, 0.4801], ["O", 0.017, 0.3869, 0.6287], ["O", 0.5949, 0.4084, 0.7022], ["O", 0.8961, 0.6025, 0.8898], ["O", 0.44, 0.4874, 0.4823], ["O", 0.0665, 0.6271, 0.8324], ["La", 0.3457, 0.0357, 0.5288], ["O", 0.8407, 0.0222, 0.8557], ["La", 0.9756, 0.6123, 0.6108], ["O", 0.517, 0.5284, 0.7918], ["La", 0.3908, 0.4415, 0.7346], ["La", 0.5496, 0.3572, 0.8362], ["O", 0.5457, 0.7684, 0.5445], ["La", 0.2519, 0.2704, 0.9201], ["O", 0.3418, 0.2098, 0.5804], ["O", 0.9191, 0.4821, 0.4738], ["O", 0.652, 0.0265, 0.6724], ["O", 0.1139, 0.6078, 0.6704], ["O", 0.6599, 0.1605, 0.9808], ["O", 0.8964, 0.7145, 0.5516], ["La", 0.9721, 0.7519, 0.7131], ["La", 0.4081, 0.0596, 0.8015], ["O", 0.9231, 0.4363, 0.8307], ["La", 0.6978, 0.9853, 0.5188], ["La", 0.7127, 0.6226, 0.5356], ["La", 0.141, 0.6444, 0.9087], ["O", 0.2697, 0.7632, 0.4841], ["O", 0.5984, 0.2996, 0.6096], ["La", 0.8907, 0.3843, 0.9102], ["O", 0.3492, 0.6753, 0.8971], ["O", 0.8207, 0.0905, 0.7534], ["La", 0.821, 0.315, 0.6094], ["O", 0.5855, 0.9828, 0.7688], ["O", 0.2784, 0.2237, 0.4885], ["Si", 0.9231, 0.5854, 0.8385], ["O", 0.4059, 0.0997, 0.8722], ["O", 0.7151, 0.3239, 0.7833], ["O", 0.5535, 0.1167, 0.5418], ["O", 0.0159, 0.2161, 0.9556], ["La", 0.0556, 0.414, 0.7067], ["O", 0.2137, 0.0395, 0.9508], ["O", 0.6538, 0.929, 0.5904], ["La", 0.752, 0.7306, 0.9259], ["La", 0.058, 0.793, 0.5182], ["Si", 0.9164, 0.1355, 0.7167], ["La", 0.0192, 0.1342, 0.5255], ["La", 0.637, 0.2018, 0.7289], ["O", 0.8414, 0.2166, 0.6814], ["La", 0.8751, 0.2101, 0.8165], ["O", 0.347, 0.5385, 0.6139], ["O", 0.3358, 0.3728, 0.865], ["O", 0.4623, 0.2569, 0.7728], ["Si", 0.5371, 0.837, 0.5903], ["O", 0.1805, 0.8341, 0.7151], ["O", 0.6408, 0.8392, 0.8732], ["La", 0.7732, 0.8804, 0.7977], ["O", 0.9624, 0.7724, 0.9555], ["O", 0.7903, 0.9689, 0.9485], ["O", 0.9405, 0.9837, 0.4772], ["O", 0.9082, 0.7908, 0.6451], ["La", 0.5539, 0.8621, 0.7074], ["O", 0.5479, 0.7179, 0.9618], ["O", 0.7241, 0.5252, 0.9553], ["La", 0.4967, 0.1072, 0.6249], ["O", 0.3942, 0.0149, 0.6848], ["O", 0.0195, 0.2157, 0.7412], ["Si", 0.8548, 0.3717, 0.5007]]}, "definitions": "The barrier for holes is the channel's valence edge less the insulator's, and that for electrons is the insulator's conduction edge less the channel's. By our own rule, the glass's valence edge passes over one filled level for every 20 anions, which in oxides usually puts it 0.2 to 0.7 eV under the highest, and with nitrogen can put it further. Its conduction edge passes over up to as many empty levels that are spread over fewer than ten atoms.", "run_times": ["r²SCAN and HSE06 on the channel's crystal in our DFT code (8 atoms): 120 s on 16 vCPUs (Intel Xeon).", "melt, quench and vibrations of the glass with PET-MAD, 6 runs (97 atoms): 786 to 857 s each on 4 vCPUs (Intel Xeon).", "r²SCAN relaxation of the glass in our DFT code, 6 runs (97 atoms): 129 to 767 s each on 16 vCPUs (AMD EPYC, Intel Xeon).", "levels of the glass in our DFT code, once with HSE06 and twice with dielectric-dependent PBE0, 6 runs (97 atoms): 252 to 488 s each on 16 vCPUs (AMD EPYC, Intel Xeon).", "melt and quench of the insulator on the channel with PET-MAD, 10 runs (206 atoms): 601 to 1,225 s each on 16 vCPUs (AMD EPYC, Intel Xeon).", "r²SCAN relaxation of the stack in our DFT code, 10 runs (206 atoms): 216 to 392 s each on 16 vCPUs (AMD EPYC, Intel Xeon)."]}